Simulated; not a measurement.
{"formula": "Cu2ZnSiTe4", "space_group": "I-42m", "property": "quasiparticle band gap", "method": {"name": "G₀W₀ from r²SCAN with the DFT code's correction for the incomplete basis, without phonons or spin–orbit coupling, but for the values that name the coupling", "program": "The DFT code, with the basis correction from", "known_error": "In our tests on 40 compounds of Cu, G₀W₀ from r²SCAN with the basis correction and the self-energy's diagonal alone missed 26 measured band gaps by 0.3 eV on average (by 14% in the median) and by 0.8 at worst, and was too wide in 6 and too narrow in 20. It lay from 0.19 eV below to 0.78 eV above the 14 measured optical gaps, which excitons can lower, and differed from them by 7% in the median. Spin–orbit coupling was included in those tests."}, "notes": ["For the gap with spin–orbit coupling, each band edge is moved as the coupling moves it in r²SCAN.", "Coordinates of k are in the reciprocal axes of the conventional cell."], "values": {"band_gap_eV": 1.14, "gap_type": "indirect", "valence_top_at": "Γ", "conduction_bottom_at": "zone-boundary point k = (0.5, 0.5, 0)", "least_direct_gap_eV": 1.22, "least_direct_gap_at": "Γ", "numerical_error_eV": 0.26, "quasiparticle_weight_at_valence_top": 0.73, "quasiparticle_weight_at_conduction_bottom": 0.76, "gap_between_the_same_states_in_r²SCAN_eV": 0.51, "gap_between_the_same_states_with_bare_exchange_eV": 6.9, "band_gap_with_spin_orbit_eV": 0.98, "gap_type_with_spin_orbit": "indirect, but nearly direct", "least_direct_gap_with_spin_orbit_eV": 1.05}, "measured": ["Measured: band gap 1.47 eV (tetragonal).", "Measured: band gap 1.47 eV (stannite, 300 K, direct)."], "structure": {"cell": {"a": 5.948, "c": 11.838}, "sites": [["Cu", "4d", 0, 0.5, 0.25], ["Zn", "2a", 0, 0, 0], ["Si", "2b", 0, 0, 0.5], ["Te", "8i", 0.2423, 0.2423, 0.3703]], "relaxed_in": "r²SCAN+rVV10", "starting_structure": "a calculated one from the Materials Project"}, "ground_state": {"method": "r²SCAN+rVV10", "program": "dft", "energy_above_hull_meV_per_atom": 9, "band_gap_eV": 0.5, "band_gap_with_spin_orbit_eV": 0.33, "magnetic_order": "none"}, "notes_on_the_results": {"notes": ["G₀W₀ starts from r²SCAN without rVV10, whose gap on this structure is 0.51 eV.", "On 64 k-points, with the screening and the empty bands cut off at 100 eV, G₀W₀'s gap is an unconverged 0.83 eV between the final edge states. Extrapolating the mesh, from 32 and 64 points, changes that by +0.06 eV. The DFT code's own correction for the incomplete basis, taken from two further runs on that finer mesh, one without it and one with it and with the program's own choice of bands and screening cutoff, changes it by +0.25 eV. The numerical error is about ±0.26 eV, mostly from the basis. The basis's share of that error isn't measured for this crystal, but is taken as 40% of the correction, and at least 0.25 eV.", "The compact d levels of Cu and Zn converge very slowly with the basis in GW, so where they form a band edge, the gap rests on the DFT code's correction for that basis, and may be off by a few tenths of an eV. Its accuracy isn't established for Zn, where the error may be larger.", "As is usual, this G₀W₀ takes only the self-energy's diagonal, and linearises the quasiparticle equation. The weights Z are from the runs without the basis correction.", "The DFT code gives the quasiparticle levels and their correction for the basis, and our own scripts extrapolate them in k-points and interpolate them onto a denser mesh of k-points."]}, "run_times": {"this_property": ["G₀W₀@r²SCAN quasiparticle energies with their ground state (8 atoms, 32 k-points, 535 bands, 100 eV screening cutoff): 14 min on 4 vCPUs (Intel Xeon).", "G₀W₀@r²SCAN quasiparticle energies with their ground state (8 atoms, 4×4×4 k-mesh, 535 bands, 100 eV screening cutoff): 4.6 min on 16 vCPUs (AMD EPYC).", "r²SCAN+rVV10 single point with band energies, 2 runs (8 atoms, 147 k-points): 16 s (bands at 1 k-point) and 17 s (bands at 10 k-points) on 4 vCPUs (Intel Xeon).", "G₀W₀@r²SCAN quasiparticle energies without the basis correction, with their ground state (8 atoms, 4×4×4 k-mesh, 535 bands, 100 eV screening cutoff): 69 s on 4 vCPUs (Intel Xeon).", "G₀W₀@r²SCAN quasiparticle energies with the basis correction, with their ground state (8 atoms, 4×4×4 k-mesh, 339 bands, 100 eV screening cutoff): 60 s on 4 vCPUs (Intel Xeon).", "r²SCAN single point, 2 runs (8 atoms): 9 s (75 k-points) and 12 s (200 k-points) on 4 vCPUs.", "r²SCAN single point with band energies, 3 runs (8 atoms, 147 k-points): from 12 s (bands at 7 k-points) to 35 s (bands at 70 k-points) on 4 vCPUs, summing to 80 s.", "r²SCAN+SOC single point with band energies (8 atoms, 75 k-points, with a search for the band edges): 72 s on 16 vCPUs (AMD EPYC).", "Together these used 2.8 vCPU-hours."]}}